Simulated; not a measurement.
{"formula": "Rh3GeB", "space_group": "P4/mbm", "property": "orbital make-up of the electronic states", "method": {"name": "r²SCAN, with Löwdin's projections of the states", "program": "our DFT code", "known_error": "In our tests on 61 crystals, our DFT code and VASP agreed within 0.05 eV on a centre and 1 point on a share nine times in ten, but another choice of orbitals often changes a share by 10 to 60% of itself, and typically moves a centre by 0.1 eV, or by 0.3 for an early metal's d and 0.7 for a metal's p."}, "notes": ["Our DFT code projects the states on free atoms' orbitals, made orthogonal by Löwdin's method, and our own script averages over energy, so counts and shares are approximate.", "A shell's centre is the mean energy of the middle 80% of its filled states, over all its element's atoms, and its marks are the means around their 10% and 90% points. Its count includes its share of the bonds, so a formally empty shell has one too.", "Energies are from the Fermi level, and states are counted down to −12 eV, or −17 for Ge 4s, Ge 4p and B 2p. A shell may have gaps between its marks, so its centre is a mean and needn't be a level. Weight in a distant band can pull a mark far out, and the centre too.", "Densities of states are of both spins, and are converged to about 5%, except beside narrow peaks and in dips. Those at the Fermi level are averaged over about 0.1 eV, so beside a steep edge they take in its tail.", "The rest of the states lies in shells that aren't named, such as most elements' outer s, or in no orbital, as between the atoms. Most metals' empty p shells aren't projected on, so their neighbours' counts and shares take in part of that weight."], "values": {"filled_shells": {"Rh 4d": {"electrons_per_atom": 8.3, "centre_eV": -2.97, "lower_mark_eV": -5.9, "upper_mark_eV": -0.8}, "Ge 4s": {"electrons_per_atom": 1.4, "centre_eV": -9.73, "lower_mark_eV": -10.6, "upper_mark_eV": -6.0}, "Ge 4p": {"electrons_per_atom": 2.5, "centre_eV": -4.43, "lower_mark_eV": -6.1, "upper_mark_eV": -2.3}, "B 2p": {"electrons_per_atom": 2.3, "centre_eV": -4.99, "lower_mark_eV": -6.9, "upper_mark_eV": -2.4}}, "states_at_the_fermi_level_per_eV_per_atom": 0.18, "mean_states_per_eV_per_atom_in_ranges_from_the_fermi_level": {"−1.5 to 0 eV": 0.85, "−0.3 to 0 eV": 0.62, "0 to 0.3 eV": 0.14, "0 to 1.5 eV": 0.4}, "shares_at_the_fermi_level_percent": {"Rh 4d": 90, "Ge 4p": 4, "B 2p": 2, "the rest": 4}, "states_at_the_fermi_level_per_eV_per_atom_of_its_element": {"Rh 4d": 0.27, "Ge 4s": 0.002, "Ge 4p": 0.039, "B 2p": 0.017}}, "structure": {"cell": {"a": 5.616, "c": 4.133}, "sites": [["Rh", "2a", 0, 0, 0], ["Rh", "4h", 0.174, 0.674, 0.5], ["Ge", "2d", 0, 0.5, 0], ["B", "2b", 0, 0, 0.5]], "relaxed_in": "r²SCAN", "starting_structure": "a calculated one from the Open Quantum Materials Database"}, "ground_state": {"method": "r²SCAN", "program": "our DFT code", "energy_above_hull_meV_per_atom": 55, "magnetic_order": "none"}, "notes_on_the_results": {"notes": ["Within 1.5 eV of the Fermi level the density of states, per eV and atom and averaged over about 0.1 eV, is highest (1.44) at −1.20 eV. It stays above half of that from −2.88 to −0.93 eV, which reaches beyond those 1.5 eV. Within 1.5 eV of the Fermi level it is lowest (0.12) at +0.10 eV."]}, "run_times": {"this_property": ["Our DFT code, r²SCAN single point with density of states (10 atoms, 441 k-points, 2,304-point k-mesh for the density of states): 18 s on 16 vCPUs (AMD EPYC)."]}}